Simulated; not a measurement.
{"formula": "Ca2Mg3Au4", "space_group": "P2_1/c", "property": "Bader charges", "method": {"name": "r²SCAN, with Bader's analysis of the density", "program": "our DFT code", "known_error": "In our tests on over 100 crystals, our DFT code's and VASP's mean charges of an element differed by 0.01 e in the median, and by about 0.3 e at most, in perchlorates, where our DFT code's match a calculation with all the electrons."}, "notes": ["A Bader charge is not an oxidation state: in a salt it's usually smaller, and in an alloy it also counts how the atoms share the space.", "Our own script averages the atoms' charges, and gives any maximum of the density on a bond between two like atoms of a non-metal or metalloid to those atoms.", "Electrons between the atoms, as in an electride, count as an atom's unless the density has a maximum there.", "The values leave out spin–orbit coupling."], "structure": {"cell": {"a": 7.438, "b": 7.438, "c": 7.446, "beta": 110.24}, "sites": [["Ca", "4e", 0.3114, 0.1723, 0.4437], ["Mg", "2a", 0, 0, 0], ["Mg", "4e", 0.2485, 0.663, 0.2521], ["Au", "4e", 0.0012, 0.6355, 0.8653], ["Au", "4e", 0.416, 0.5455, 0.6441]], "relaxed_in": "r²SCAN", "starting_structure": "a calculated one from the Alexandria database"}, "values": {"mean_charges_e": {"Ca": 1.41, "Mg": 1.55, "Au": -1.87}, "mean_basin_volumes_Å3": {"Ca": 14.0, "Mg": 6.7, "Au": 36.3}}, "ground_state": {"method": "r²SCAN", "program": "our DFT code", "energy_above_hull_meV_per_atom": 0, "magnetic_order": "none"}, "run_times": {"this_property": ["Our DFT code, r²SCAN single point with Bader charges (18 atoms, 240 k-points): 32 s on 16 vCPUs (AMD EPYC)."]}}